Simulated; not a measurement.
{"formula": "C17H11NO", "space_group": "Pc", "property": "spin–orbit splittings at the band edges", "method": {"name": "r²SCAN with spin–orbit coupling", "program": "dft", "known_error": "In our tests on 11 semiconductors with no atom heavier than tellurium, r²SCAN's split-off energies were typically 5% under the measured ones (in Carrier and Wei, arXiv:cond-mat/0403409), while its gaps are usually too narrow, and its spin splittings have had only one test against measurement (Sakano et al., arXiv:1205.3005)."}, "notes": ["The bands, and so the gap, were made self-consistent with spin–orbit coupling, with no atom moved.", "Coordinates of k are in the reciprocal axes of the conventional cell."], "caution": "The crystal's structure or ground state is in some doubt; see the notes after the results.", "values": {"r²SCAN_gap_without_the_coupling_eV": 1.83, "r²SCAN_gap_with_the_coupling_eV": 1.83, "valence_top_at": "zone-boundary point k = (0, 0.5, 0)", "conduction_bottom_at": "zone-boundary point k = (0.5, 0.5, −0.5)", "valence_spin_splitting_meV": 0, "valence_spin_splitting_coefficient_α_eV_Å": "under 0.05", "conduction_spin_splitting_meV": 0}, "structure": {"cell": {"a": 3.727, "b": 5.708, "c": 26.777, "beta": 91.3}, "sites": [["C", "2a", 0, -0.0113, 0], ["C", "2a", 0.0118, 0.06, 0.5507], ["C", "2a", 0.1049, 0.2626, 0.9285], ["C", "2a", 0.1274, 0.2034, 0.9821], ["C", "2a", 0.1488, 0.1031, 0.0847], ["C", "2a", 0.2707, 0.3646, 0.0166], ["C", "2a", 0.265, 0.4784, 0.9147], ["C", "2a", 0.2793, 0.3151, 0.0673], ["C", "2a", 0.6202, 0.0873, 0.7115], ["C", "2a", 0.6771, 0.2558, 0.6754], ["C", "2a", 0.7224, 0.0166, 0.8074], ["C", "2a", 0.7309, 0.1359, 0.7608], ["C", "2a", 0.8402, 0.4707, 0.6872], ["C", "2a", 0.8823, 0.1628, 0.8421], ["C", "2a", 0.8971, 0.3528, 0.7712], ["C", "2a", 0.9374, 0.1234, 0.8938], ["C", "2a", 0.9541, 0.4766, 0.2357], ["H", "2a", 0.0817, 0.312, 0.2454], ["H", "2a", 0.1514, 0.0639, 0.1244], ["H", "2a", 0.3736, 0.4691, 0.5036], ["H", "2a", 0.3887, 0.4434, 0.0934], ["H", "2a", 0.4925, 0.078, 0.202], ["H", "2a", 0.5911, 0.2212, 0.6371], ["H", "2a", 0.6143, 0.1539, 0.316], ["H", "2a", 0.8217, 0.0407, 0.4057], ["H", "2a", 0.8885, 0.1409, 0.4745], ["H", "2a", 0.8792, 0.4018, 0.1578], ["H", "2a", 0.9112, 0.2272, 0.5636], ["O", "2a", -0.0096, 0.3691, 0.8204], ["N", "2a", 0.4079, 0.3461, 0.4064]], "relaxed_in": "r²SCAN+rVV10", "starting_structure": "a measured one from the Crystallography Open Database"}, "ground_state": {"method": "r²SCAN+rVV10", "program": "dft", "energy_above_hull_meV_per_atom": 239, "magnetic_order": "none"}, "notes_on_the_results": {"notes": ["Without the coupling, neither edge is a threefold level that lies clear of the other bands, so no split-off energy is given.", "Spins at the valence edge: the band's two branches lie within 1 meV of each other. Near the zone-boundary point k = (0, 0.5, 0) they have no splitting that is linear in k, or one with a coefficient under 0.05 eV Å.", "Spins at the conduction edge: the band's two branches lie within 1 meV of each other. At the zone-boundary point k = (0.5, 0.5, −0.5) the level is fourfold, or nearly, so no one linear coefficient describes it.", "The remaining notes are on the crystal's structure and ground state.", "In our tests on crystals of molecules, so narrow a gap in r²SCAN+rVV10 was typically 25 to 40% narrower than HSE06's, which may itself be too narrow."]}, "run_times": {"this_property": ["r²SCAN single point, 2 runs (60 atoms): 22 s (24 k-points) and 32 s (70 k-points) on 16 vCPUs (Intel Xeon).", "r²SCAN single point with band energies, 2 runs (60 atoms, 24 k-points): 26 s (bands at 22 k-points) and 33 s (bands at 52 k-points) on 16 vCPUs (Intel Xeon).", "r²SCAN+SOC single point with band energies (60 atoms, 24 k-points, with a search for the band edges over many further k-points): 3.1 min on 16 vCPUs (Intel Xeon).", "Together these used 81 vCPU-minutes."]}}